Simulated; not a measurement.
{"formula": "Mn2(BO3)F", "space_group": "Pnma", "property": "band gap", "method": {"name": "HSE06, without phonons or spin–orbit coupling", "program": "dft"}, "notes": ["Whether the gap is direct is judged in the zone of the magnetic cell, which is twice as large as the crystal's primitive cell and folds its bands.", "Excitations within a partly filled d shell can absorb light far below this gap.", "The remaining notes are on the crystal's structure and ground state.", "r²SCAN+U can choose the wrong magnetic order, or give one to a crystal that really has none."], "caution": "The crystal's structure or ground state is in some doubt; see the notes after the results.", "values": {"band_gap_eV": 4.02, "gap_type": "direct", "least_direct_gap_eV": 4.02, "sizes_of_the_largest_moments_within_atomic_spheres_μB": {"Mn": 4.24}}, "structure": {"cell": {"a": 9.755, "b": 3.281, "c": 9.642}, "sites": [["Mn", "4c", 0.0922, 0.25, 0.1766], ["Mn", "4c", 0.1386, 0.25, 0.5743], ["B", "4c", 0.1797, 0.25, 0.869], ["O", "4c", 0.0404, 0.25, 0.8531], ["O", "4c", 0.2364, 0.25, 0.0012], ["O", "4c", 0.2635, 0.25, 0.7532], ["F", "4c", 0.0082, 0.25, 0.3907]], "relaxed_in": "r²SCAN+U (U = 1.7 eV on Mn)", "starting_structure": "a guess, made by putting other elements into another crystal's structure, and relaxing or resizing it with learned potentials"}, "ground_state": {"method": "r²SCAN+U", "program": "dft", "energy_above_hull_meV_per_atom": 0, "band_gap_eV": 3.01, "magnetic_order": "antiferromagnetic"}, "notes_on_the_results": {"notes": ["The remaining notes are on the crystal's structure and ground state.", "In rougher runs, whose k-points may differ, another magnetic order lies only 2.6 meV per Mn above the one that is given, and has a gap in r²SCAN+U that is about 0.4 eV narrower.", "In its magnetic order, a distortion shifts atoms by up to 0.01 Å, which is averaged out in the structure that is given."], "on_the_method": {"known_error": "We have no test on such salts of divalent manganese, and in our tests on ten ionic halides without moments, to which it gave 4 to 6 eV, HSE06 was 1.1 to 2.6 eV narrower than the measured band gap."}}, "run_times": {"this_property": ["HSE06 single point with band energies (56 atoms, 12 k-points, bands at 6 k-points, spin-polarised): 81 s on 32 vCPUs (AMD EPYC)."]}}